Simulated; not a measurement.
{"title": "F₂ breaking the last Si–O back bond of (*O)SiF₃, on α-cristobalite SiO₂(101) with 4.9 F per nm² (after 2 HF)", "sort": "cleavage of the last back bond", "process": "chemical etching, by neutral molecules or atoms in a vacuum, with no ions, light or solvent", "equation": "(*O)SiF₃ + F₂(g) → *OF + SiF₄(g)", "notation": "A star marks an atom that is bound to the rest of the solid, a dot a dangling bond, and (g) one molecule or atom in the gas.", "surface": "α-cristobalite SiO₂(101) with 4.9 F per nm². The surface had already been through (*O)₃SiF + HF(g) → (*O)₂SiF₂ + *OH. Then came (*O)₂SiF₂ + HF(g) → (*O)SiF₃ + *OH. Each earlier step gave the lowest such product that a search found, whatever its barrier.", "molecules": ["F₂, fluorine"], "series": [{"series": "A molecule breaks one of a surface atom's bonds (the proton's relay: none; the surface: α-cristobalite SiO₂(101) with 4.9 F per nm²; the site: 1; the bond: to *O (a back bond); the atom's end groups: F₃; the atom's bonds to the solid: 1; the earlier steps: 2 × HF)", "what_changes": "the etchant", "here": "F₂"}, {"series": "A molecule breaks one of a surface atom's bonds (the etchant: F₂; the proton's relay: none; the atom's end groups: F₃; the atom's bonds to the solid: 1; the earlier steps: 2 × HF; the kind of bond: one to the solid)", "what_changes": "the surface and its site", "here": "α-cristobalite SiO₂(101) with 4.9 F per nm²; site 1; (*O)SiF₃; bond to *O (a back bond)"}, {"series": "A molecule breaks one of a surface atom's bonds (the etchant: F₂; the proton's relay: none; the surface: α-cristobalite SiO₂(101) with 4.9 F per nm²; the site: 1; the atom's end groups at first: F; the kind of bond: one to the solid; the earlier steps' gas: HF)", "what_changes": "the number of earlier steps on that atom", "here": "2, (*O)SiF₃, bond to *O (a back bond)"}, {"series": "A molecule breaks one of a surface atom's bonds (the etchant: X₂; the proton's relay: none; the surface: α-cristobalite SiO₂(101) with 4.9 X per nm²; the site: 1; the bond: to *O (a back bond); the atom's end groups: X₃; the atom's bonds to the solid: 1; the earlier steps: 2 × HX)", "what_changes": "the halogen X", "here": "F"}], "method": {"slab": "The slab was cut from the bulk crystal, with two sheets of tetrahedra. Its lowest layers are held at the bulk's places, and their cut bonds are capped with H. Its top was annealed with the learned potential PET-MAD-S 1.6, and r²SCAN+rVV10 then chose among several forms. For this record DFT relaxed all but the 40 held atoms of the slab's 108 (Si₃₂H₁₀O₅₆F₁₀), in a periodic cell of 12.86 by 12.86 Å at 99° (1.63 nm²) that is 22.5 Å high.", "dft": "Plane-wave PAW DFT, with a cutoff of 570 eV (around which the plane waves fade out), the Γ point alone, Gaussian smearing of 0.01 eV and a dipole correction. Each gas is one molecule in a box, at the same cutoff. Structures were converged on r²SCAN+rVV10's own forces, to 0.03 eV/Å unless a doubt says otherwise, by our optimiser, in which a learned potential only chooses the next point. Each energy is then a single point with a search for lower electronic states, magnetic ones included. The values in HSE06-D3(BJ), rev-vdW-DF2, RPBE and ωB97M-V are such single points on r²SCAN+rVV10's structures, and not those methods' own minima or saddles. RPBE has no dispersion term, so can put a state that dispersion binds, as it does a large adsorbed molecule, far too high.", "search": "Paths were searched with the potential PET-MAD (PET-MAD-S 1.6, learned from r²SCAN without spin), with D3(BJ) added. From 1 choice of reacting atoms it relaxed 99 poses with the bonds half made, tried to climb from 6 of them to saddles, and drove the bonds from 10 other starts, and found 7 paths, repeats included. 2 of the lowest paths were then tried in DFT. A path, or another reaction altogether, may exist. Beside those counts, a second search from 23 new starts, with another learned potential, offered DFT two further paths. Paths that begin after some other reaction were refused. That was so for 5 of the first search's tries, so another reaction may come first. The lowest product was also sought by a second search, from new starts. In a further try DFT started again from 1 saddle of earlier searches, with the product at any like bond now counting. Of 1 start, none gave the step's new bonds with no other change, and none took the etchant to another atom or bond.", "zero_point_terms": "They are harmonic, from the vibrations of 8 atoms at and around the reacting bonds, with all the others held.", "warnings": "The optimiser's points go through the program's interface for dynamics, which can warn of a trajectory's energy whenever the search jumps to an unrelated structure. A real change of electronic state at a given structure shows against its single point, and is then listed as a doubt."}, "known_errors": ["Where 17 saddles from the same search were set against experiments, mostly for small molecules on silicon and metals, r²SCAN+rVV10's energy from the gas was off by 0.38 eV on average (70% of their mean size), and too low in 16. Against seven measured activation energies of eliminations from silanes, halodisilanes and germanes in the gas, r²SCAN+rVV10 with zero-point terms was off by 0.18 eV on average (8%), and missed our mark on the changes between like reactions (0.28 eV off, or about 100% of their mean size). On those molecules ωB97M-V (7%) and CCSD(T) (5%) met our marks. The highest step of one atom's removal didn't predict the measured activation energies of eight whole etches of Si and SiO₂, and missed our mark. Three of those, all by halogens or their atoms, had a stage for which no path to a stable product was found, and the other five were off by 0.8 eV on average (about 80%).", "In a random 44 steps with a whole barrier, a harder search from another seed moved that by a mean 0.04 eV (3%), and lowered no highest saddle by over 0.05 eV, but in two it found only a barrier 0.3 or 0.5 eV (5 or 48%) higher. Of eight with a partial or stray path, it lowered one by 1.05 eV (75% of those barriers' mean). Of 11 with no barrier, it gave a saddle in one. ", "Energies are electronic ones, extrapolated to no smearing, with no zero-point, thermal or entropy terms and no spin–orbit coupling. They hold for this slab and coverage, and the slab's size wasn't varied for this case.", "A surface that earlier steps prepared may not be in its lowest form. "], "doubts": ["In this step both of the molecule's halves form new bonds. A step in which one atom is taken and the rest escapes as a radical wasn't searched, and may be easier."], "reacting_bonds": {"mechanism_searched": "The reacting Si atom gains F, and the O atom from which it parts gains F.", "where_the_product's_search_began": "directly", "bonds_to_form": ["Si81–F109", "O85–F110"], "bonds_to_break": ["F109–F110", "Si81–O85"]}, "outcome": "No path for this step was found, so the barrier is unknown. The search ended thus: “The search hadn't ended after 540 DFT calculations.” The product is the lowest that a separate search with the potential found, relaxed by DFT.", "values": [{"quantity": "barrier", "definition": "No path was found.", "eV": null}, {"quantity": "adsorption energy", "definition": "The energy of the adsorbed complex less that of the reactants apart. It's negative where the gas binds, before it reacts. Only places near the reacting sites were searched.", "eV": {"r²SCAN+rVV10": -0.18, "HSE06-D3(BJ)": -0.05, "rev-vdW-DF2": -0.09, "RPBE": 0.17, "ωB97M-V": -0.12}, "agreement": "The slab's 4 methods with dispersion agree on the sign, and span 0.13 eV, or 72% of r²SCAN+rVV10's value. RPBE, without dispersion, has the opposite sign to r²SCAN+rVV10.", "zero_point_term_to_add_eV": {"r²SCAN+rVV10": 0.02}}, {"quantity": "reaction energy", "definition": "The energy of the products apart less that of the reactants apart. It's negative where the step releases energy.", "eV": {"r²SCAN+rVV10": -1.02, "HSE06-D3(BJ)": -0.93, "rev-vdW-DF2": -1.08, "RPBE": -1.34, "ωB97M-V": -0.99}, "agreement": "The slab's 4 methods with dispersion agree on the sign, and span 0.15 eV, or 15% of r²SCAN+rVV10's value. RPBE, without dispersion, has the same sign as r²SCAN+rVV10.", "zero_point_term_to_add_eV": {"r²SCAN+rVV10": 0.01}}], "states": {"about": "All of these are r²SCAN+rVV10's, unless a key names another method. An atom's number is its place in the cell, and a bonded neighbour is any atom within about 1.3 times the sum of the covalent radii, which at a saddle can be a mere contact. Energies count from the surface before the step, with any arriving gas far away. A slab's gap and edges are those of the whole thin slab at its k-points, surface states and underside included, so they aren't the material's own. Where a molecule has no bound empty level, its LUMO is a state of its box. The dipole is the whole cell's, and is positive where its positive end is on top.", "in_order": [{"state": "the surface before the step", "is": "a minimum", "lengths_Å": {"Si81–O85": 1.6}, "bonded_neighbours_Å": {"Si81": "F107 1.56, F101 1.57, F105 1.57, O85 1.60", "O85": "Si81 1.60, Si61 1.62"}, "bader_charges_e": {"Si81": 3.39, "O85": -1.67}, "gap_eV": {"r²SCAN+rVV10": 6.91, "HSE06-D3(BJ)": 8.1}, "band_edges_from_the_vacuum_eV": {"r²SCAN+rVV10": {"highest_filled": -9.17, "lowest_empty": -2.25}, "HSE06-D3(BJ)": {"highest_filled": -10.11, "lowest_empty": -2.0}}, "dipole_e_Å": -0.96, "angles_deg": {"Si81–O85–Si61": 142}}, {"state": "the arriving gas", "is": "a molecule of F₂", "lengths_Å": {"F109–F110": 1.4}, "bonded_neighbours_Å": {"F109": "F110 1.40", "F110": "F109 1.40"}, "bader_charges_e": {"F109": 0.0, "F110": 0.0}, "homo_lumo_gap_eV": {"r²SCAN+rVV10": 4.73, "HSE06-D3(BJ)": 7.19}}, {"state": "the adsorbed complex", "is": "a minimum off the path, the lowest that was found with the gas whole, which may lie at another site", "energy_eV": -0.18, "lengths_Å": {"F109–F110": 1.4, "F110–F99": 2.6, "F110–Si75": 3.27}, "bonded_neighbours_Å": {"Si75": "F99 1.57, O51 1.61, O66 1.61, O72 1.61", "F99": "Si75 1.57", "F109": "F110 1.40", "F110": "F109 1.40"}, "bader_charges_e": {"Si75": 3.37, "F99": -0.85, "F109": 0.0, "F110": -0.01, "sum over the atoms from the gas": -0.01}, "gap_eV": {"r²SCAN+rVV10": 3.74, "HSE06-D3(BJ)": 5.74}, "dipole_e_Å": -0.95}, {"state": "the surface after the step", "is": "a minimum", "lengths_Å": {"O85–F110": 1.44}, "bonded_neighbours_Å": {"O85": "F110 1.44, Si61 1.68", "F110": "O85 1.44"}, "bader_charges_e": {"O85": -0.69, "F110": -0.17}, "gap_eV": {"r²SCAN+rVV10": 4.48, "HSE06-D3(BJ)": 6.31}, "band_edges_from_the_vacuum_eV": {"r²SCAN+rVV10": {"highest_filled": -9.0, "lowest_empty": -4.51}, "HSE06-D3(BJ)": {"highest_filled": -9.94, "lowest_empty": -3.62}}, "dipole_e_Å": -1.0}, {"state": "the leaving gas", "is": "a molecule of SiF₄", "lengths_Å": {"Si81–F109": 1.56}, "bonded_neighbours_Å": {"Si81": "F107 1.56, F109 1.56, F105 1.56, F101 1.56", "F109": "Si81 1.56"}, "bader_charges_e": {"Si81": 3.4, "F109": -0.85}, "homo_lumo_gap_eV": {"r²SCAN+rVV10": 10.51, "HSE06-D3(BJ)": 11.53}}]}, "structures": {"about": "Positions in Å of the reacting groups and the atoms that hold them, with the vacuum along +z. The minima and saddles are r²SCAN+rVV10's. The slab is periodic in its plane, so two bonded atoms may be printed a cell apart.", "the surface before the step": "Si61 7.56 13.97 11.77; Si81 6.78 12.51 14.33; O85 6.68 13.17 12.87; F101 8.20 11.90 14.57; F105 5.70 11.38 14.44; F107 6.50 13.58 15.43", "the surface after the step": "Si61 9.62 1.35 11.76; O85 8.53 0.55 12.76; F110 9.16 0.66 14.05"}, "run_times": ["search for the lowest product with the learned potential PET-MAD and D3(BJ), 3 runs (106 to 110 atoms): 204 to 467 s each on 16 vCPUs (AMD EPYC, Intel Xeon).", "r²SCAN+rVV10 relaxation, with the learned potential PET-MAD choosing the steps, 20 runs (104 to 110 atoms): 32 to 98 s each on 16 vCPUs (AMD EPYC).", "r²SCAN+rVV10 single point, with a search for lower electronic states, 27 runs (104 to 110 atoms): 35 to 301 s each on 16 vCPUs (AMD EPYC, Intel Xeon).", "r²SCAN+rVV10 relaxation of a molecule in the DFT code, with the learned potential PET-MAD choosing the steps, 4 runs (2 to 5 atoms): 11 to 36 s each on 8 vCPUs (AMD EPYC).", "r²SCAN+rVV10 single point of a molecule in the DFT code, with a search for lower electronic states, 4 runs (2 to 5 atoms): 17 to 27 s each on 8 vCPUs (AMD EPYC).", "relaxations with the learned potential PET-MAD and D3(BJ) (108 atoms): 297 s on 8 vCPUs (Intel Xeon).", "search for the step's paths with the learned potential PET-MAD and D3(BJ), 2 runs (110 atoms): 1,192 to 5,478 s each on 16 vCPUs (AMD EPYC).", "starts for a second search with the learned potential PET-MAD and D3(BJ), 2 runs (110 atoms): 296 to 452 s each on 8 vCPUs (AMD EPYC).", "searches for saddles and their ends with a learned potential, and not DFT, 2 runs (110 atoms): 47 to 187 s each on one shared H100.", "single points on a second search's paths with the learned potential PET-MAD and D3(BJ), 2 runs (110 atoms): 99 to 156 s each on 4 vCPUs (AMD EPYC).", "r²SCAN+rVV10 search for saddles and their ends in the DFT code, with the learned potential PET-MAD choosing the steps, 3 runs (110 atoms): 5,315 to 7,066 s each on 16 vCPUs (AMD EPYC).", "first guesses at the step's saddles with the learned potential PET-MAD and D3(BJ) (110 atoms): 422 s on 16 vCPUs (AMD EPYC).", "relaxations with a learned potential, and not DFT (105 atoms): 19 s on one shared H100.", "checks of the proposed structures with the learned potential PET-MAD and D3(BJ) (110 atoms): 41 s on 8 vCPUs (Intel Xeon).", "rev-vdW-DF2 single point of a molecule in the DFT code, with a search for lower electronic states, 2 runs (2 to 5 atoms): 8 to 17 s each on 8 vCPUs (AMD EPYC).", "RPBE single point of a molecule in the DFT code, with a search for lower electronic states, 2 runs (2 to 5 atoms): 5 to 10 s each on 8 vCPUs (AMD EPYC).", "HSE06-D3(BJ) single point of a molecule in the DFT code, with a search for lower electronic states, 2 runs (2 to 5 atoms): 14 to 16 s each on 8 vCPUs (AMD EPYC).", "ωB97M-V single point of a molecule in the DFT code, with a search for lower electronic states, 2 runs (2 to 5 atoms): 33 to 40 s each on 8 vCPUs (AMD EPYC).", "rev-vdW-DF2 single point, with a search for lower electronic states, 4 runs (105 to 110 atoms): 43 to 46 s each on 16 vCPUs (AMD EPYC).", "RPBE single point, with a search for lower electronic states, 4 runs (105 to 110 atoms): 21 to 38 s each on 16 vCPUs (AMD EPYC).", "HSE06-D3(BJ) single point, with a search for lower electronic states (108 atoms): 15 s on one H100.", "ωB97M-V single point, with a search for lower electronic states, 4 runs (105 to 110 atoms): 23 to 31 s each on one H200.", "HSE06-D3(BJ) single point, with a search for lower electronic states, 3 runs (105 to 110 atoms): 12 to 16 s each on one H200.", "r²SCAN+rVV10 force constants by finite differences in the DFT code, 7 runs (105 to 110 atoms): 169 to 1,872 s each on 16 vCPUs (AMD EPYC, Intel Xeon).", "r²SCAN+rVV10 force constants by finite differences in the DFT code, 2 runs (2 to 5 atoms): 20 to 86 s each on 8 vCPUs (AMD EPYC).", "rev-vdW-DF2 single points on 3 structures in the DFT code, with a search for lower electronic states (110 atoms): 524 s on 16 vCPUs (AMD EPYC).", "RPBE single points on 3 structures in the DFT code, with a search for lower electronic states (110 atoms): 321 s on 16 vCPUs (AMD EPYC).", "HSE06-D3(BJ) single points on 3 structures in the DFT code, with a search for lower electronic states (110 atoms): 72 s on one H100.", "ωB97M-V single points on 3 structures in the DFT code, with a search for lower electronic states (110 atoms): 116 s on one H100.", "single points of a molecule or a capped cluster in HSE06-D3(BJ), ωB97M-V, r²SCAN+rVV10, in a triple-zeta basis, in the DFT code, 3 runs (2 to 11 atoms): 4 to 11 s each on 8 vCPUs (AMD EPYC).", "CCSD(T) of a molecule or a capped cluster in a triple-zeta basis, with MP2 in a quadruple-zeta one, in the DFT code, 2 runs (9 to 11 atoms): 22 to 36 s each on 16 vCPUs (AMD EPYC).", "CCSD(T) of a molecule or a capped cluster in a triple-zeta basis, with MP2 in a quadruple-zeta one, in the DFT code (2 atoms): 6 s on 8 vCPUs (AMD EPYC).", "search for open lines to the bond with the learned potential PET-MAD and D3(BJ) (110 atoms): 421 s on 16 vCPUs (Intel Xeon).", "r²SCAN+rVV10 search for a direct attack in the DFT code, with the learned potential PET-MAD choosing the steps (110 atoms): 84 s on 16 vCPUs (AMD EPYC)."]}